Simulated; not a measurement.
{"formula": "NiTi3S6", "space_group": "R-3", "property": "magnetic moments under pressure", "method": {"name": "r²SCAN, from cells of slightly less and more volume with the shape and atoms relaxed, at 0 K", "program": "dft", "known_error": "In our tests of r²SCAN on three strongly magnetic metals, the net moment's fall with pressure was within 12% of the measured one in two of them, but three times too small in YFe₂, and in 29 crystals whose d ln m/d ln V was 1 or more, another meta-GGA found no magnetic order in half, and typically differed by a factor of two in the rest."}, "notes": ["The remaining notes are on the crystal's structure and ground state.", "Without a U, r²SCAN can turn an insulating sulfide or selenide with moments into a metal, as r²SCAN did GaV₄S₈ in our tests, though most such metals had no gap in HSE06 either.", "r²SCAN can give a metal moments that are too large, or that the real one lacks, and can choose the wrong order."], "structure": {"cell": {"a": 5.902, "c": 17.081}, "sites": [["Ni", "3a", 0, 0, 0], ["Ti", "3b", 0, 0, 0.5], ["Ti", "6c", 0, 0, 0.1715], ["S", "18f", 0.003, 0.3295, 0.0826]], "relaxed_in": "r²SCAN", "starting_structure": "a measured one from the Crystallography Open Database"}, "values": {"log_moment_slope_with_log_volume": 4.01, "hydrostatic_bulk_modulus_GPa": 67.1}, "ground_state": {"method": "r²SCAN", "program": "dft", "energy_above_hull_meV_per_atom": 0, "magnetic_order": "ferrimagnetic"}, "notes_on_the_results": {"notes": ["With 2% less and more volume (steps of 0.02 in ln V), and the shape and atoms relaxed, in the same magnetic order, the pressure changes by +1.42 and −1.27 GPa, which is a bulk modulus of 67.1 GPa. Each 1% of volume changes a by 0.29% and c by 0.43%.", "The integral of the spin density's size, which is 0.23 μB per atom, changes by −7.61% when squeezed and by +8.41% when stretched, so d ln m/d ln V is 4.01. The net moment changes by +0.037 and −0.061 μB per formula unit."]}, "run_times": {"this_property": ["r²SCAN relaxation in a fixed cell, 5 runs (10 atoms, 648 k-points, spin-polarised): from 21 s (1 step) to 46 s (4 steps) on 16 vCPUs (AMD EPYC), summing to 2.8 min."]}}